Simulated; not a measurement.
{"formula": "SrPuO2Br", "space_group": "P2_1/m", "property": "relaxed structure and formation energy", "method": {"name": "r²SCAN+U (U = 1 eV on Pu)", "program": "dft", "known_error": "On 18 oxides and halides of Np and Pu in our tests, each left out of the fit of its elements' energies, it missed measured formation enthalpies by 0.04 eV per atom on average, but, partly against estimated enthalpies, it put some halides 0.05 to 0.27 too low."}, "notes": ["A learned potential took the relaxation's first steps, and DFT finished it. No distortion of lower symmetry was looked for, except any that an order of spins or orbitals brings, so the crystal may be unstable against one.", "The values with spin–orbit coupling rest on a further run, with no atom moved and the spins started along c. All the others leave it out.", "The hull is built from a list of measured and predicted phases of these elements, in the same method. Most of those were relaxed by a learned potential and then loosely by DFT, which in a few left the potential's cell as it was.", "The energies of the metals with a U, and of O₂, F₂ and Cl₂, each have a shift that is fitted to measured formation enthalpies.", "The density takes Pu's mass number as 244.", "A label such as O1 counts that element's sites, in the structure's order.", "Our list of phases has no other structure of this formula, so none was compared.", "The moments on plutonium are the spins alone, without the orbital moment, which opposes the spin and is usually as large or larger. The real moments on plutonium, and their order, may be quite different, or they may vanish. With five 5f electrons plutonium's real moment is about 1 μB at most, and with six it is zero, so a larger spin here doesn't mean a larger real moment.", "Plutonium has no stable isotope, so this crystal is radioactive.", "Its gap is called direct or indirect in the zone of the magnetic cell, which is twice as large as the crystal's primitive cell and folds its bands.", "The formation energy isn't corrected for spin–orbit coupling.", "In our tests on NpO₂ and PuO₂, the gap in r²SCAN+U was 0.9 to 1.4 eV too narrow (against the measured gaps in McCleskey et al., J. Appl. Phys. 113, 013515, 2013).", "With spin–orbit coupling a gap in r²SCAN+U is usually too narrow, so it needn't be nearer the real one than the gap without.", "r²SCAN+U can choose the wrong magnetic order, or give one to a crystal that really has none."], "caution": "Some of these results are doubtful; see the notes after them.", "structure": {"cell": {"a": 6.99, "b": 4.299, "c": 8.042, "beta": 107.41}, "sites": [["Sr", "2e", 0.1663, 0.25, 0.4208], ["Pu", "2e", 0.1613, 0.25, 0.9161], ["O", "2e", 0.9635, 0.25, 0.0979], ["O", "2e", 0.9936, 0.25, 0.643], ["Br", "2e", 0.5399, 0.25, 0.2574]], "relaxed_in": "r²SCAN+U (U = 1 eV on Pu)", "before_relaxation": {"source": "a calculated one from the Alexandria database", "space_group": "P2_1/m", "cell": {"a": 7.141, "b": 4.302, "c": 8.068, "beta": 109.02}, "sites": [["Sr", "2e", 0.1706, 0.25, 0.4295], ["Pu", "2e", 0.1516, 0.25, 0.9225], ["O", "2e", 0.9542, 0.25, 0.0915], ["O", "2e", 0.9948, 0.25, 0.6453], ["Br", "2e", 0.5332, 0.25, 0.262]]}}, "values": {"formation_energy_eV_per_atom": -3.067, "energy_above_hull_meV_per_atom": 46, "band_gap_eV": 1.45, "gap_is_direct": false, "least_direct_gap_eV": 1.54, "density_g_per_cm3": 6.39, "volume_Å3_per_atom": 23.06, "magnetic_order": "antiferromagnetic", "kind_of_order_is_decided_in_this_method": true, "net_moment_μB_per_formula_unit": 0.0, "band_gap_with_spin_orbit_eV": 1.11, "dimensions_of_bonding": 3, "is_polar": false, "nearest_neighbours_Å": {"Pu–O": 2.16, "Sr–O": 2.41, "Pu–Br": 3.19}, "neighbours": {"Sr": "4 O (2 at 2.41, 1 at 2.44 and 1 at 2.56 Å) and 3 Br (1 at 3.26 and 2 at 3.51 Å) [1 more Br at 4.18 Å]", "Pu": "4 O (1 at 2.16, 1 at 2.29 and 2 at 2.31 Å) and 3 Br (1 at 3.19 and 2 at 3.56 Å)", "O1": "3 Pu (1 at 2.29 and 2 at 2.31 Å) and 1 Sr at 2.56 Å", "O2": "1 Pu at 2.16 Å and 3 Sr (2 at 2.41 and 1 at 2.44 Å)", "Br": "3 Pu (1 at 3.19 and 2 at 3.56 Å) and 3 Sr (1 at 3.26 and 2 at 3.51 Å)"}, "shortest_distances_of_other_pairs_Å": {"Pu–Pu": 3.65, "Sr–Sr": 3.66, "Sr–Pu": 3.67}, "lowest_mixture_of_other_formulas": [{"formula": "Pu2O3", "space_group": "Ia-3", "share_of_atoms": 0.5, "formation_energy_eV_per_atom": -3.512, "structure_is_from": "the Materials Project"}, {"formula": "Sr4OBr6", "space_group": "P6_3mc", "share_of_atoms": 0.367, "formation_energy_eV_per_atom": -2.594, "structure_is_from": "the Materials Project"}, {"formula": "SrO", "space_group": "Fm-3m", "share_of_atoms": 0.133, "formation_energy_eV_per_atom": -3.05, "structure_is_from": "the Materials Project"}], "energy_above_that_mixture_meV_per_atom": 46}, "notes_on_the_results": {"notes": ["Through its 4 O and 3 Br, Sr shares a face with 1 Pu, edges with 6 Sr and 3 Pu, and corners with 6 Pu. Through its 4 O and 3 Br, Pu shares a face with 1 Sr, edges with 3 Sr and 6 Pu, and corners with 6 Sr.", "The formation energy is relative to fcc Sr (ferromagnetic in r²SCAN, unlike the real metal; the moments lower that metal by about 8 meV per Sr atom), Pu's fitted energy, O₂'s fitted energy and solid Br₂.", "An order of the f orbitals shifts atoms by up to 0.05 Å, which is averaged out in the structure that is given. Before that averaging, Pu has 4 O (1 at 2.16, 2 at 2.29 and 1 at 2.33 Å).", "Occupations of the f shells' natural orbitals, out of 1 for each spin, with U = 1 eV on Pu: Pu, majority 0.99 × 2, 0.98 × 3, 0.08, 0.07 and minority 0.05 × 2, 0.04, 0.03, 0.02, 0.01 × 2. These 5f orbitals are found without spin–orbit coupling, which would mix them, so the real states are combinations of them.", "The electrons with a U may settle in several states, and this is the lowest that a search found in this cell. The orbitals with a U have less symmetry than the starting structure, and the atoms were free to follow."]}, "run_times": {"relaxation_and_ground_state": ["The learned potential PET-OMat, first guess at the structure, which DFT may not use (10 atoms): 7 s on 4 vCPUs (AMD EPYC).", "r²SCAN+U single point, 18 runs (spin-polarised): from 20 s (10 atoms, 32 k-points, light settings) to 52 s (10 atoms, 36 k-points) on 4 vCPUs (AMD EPYC), summing to 9.0 min.", "r²SCAN+U single point, 3 runs (spin-polarised, light settings): from 12 s (20 atoms, 16 k-points) to 81 s (40 atoms, 12 k-points) on 16 vCPUs (AMD EPYC), summing to 1.8 min.", "r²SCAN+U search for the lowest filling of the orbitals, 3 runs (spin-polarised, light settings): from 19 s to 42 s (both of those: 10 atoms, 12 k-points) on 4 vCPUs (AMD EPYC), summing to 90 s.", "r²SCAN+U relaxation, 5 runs (spin-polarised): from 34 s (10 atoms, 36 k-points, 3 steps) to 1.9 min (20 atoms, 84 k-points, 2 steps) on 16 vCPUs, summing to 7.1 min.", "r²SCAN+U single point with band energies, 3 runs (20 atoms, spin-polarised): from 20 s (16 k-points, bands at 13 k-points) to 71 s (84 k-points, bands at 73 k-points) on 16 vCPUs (AMD EPYC), summing to 2.3 min.", "r²SCAN+U+SOC single point with band energies, 2 runs (20 atoms, 16 k-points): 8.6 min (bands at 13 k-points) and 48 min (with a search for the band edges over many further k-points) on 16 vCPUs (Intel Xeon).", "Together these used 19 vCPU-hours."]}}